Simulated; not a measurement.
{"film": "Mo", "face": "Mo(321)", "precursor": "MoCl5", "co_reactants": ["CH3OH"], "about": "A calculated cycle of thermal atomic layer deposition (ALD), in growth on one face of the film itself, so it says nothing of nucleation on another material. Its values are calculated, and use a measurement only where they say so. The precursor and the process may never have been tried, and volatility wasn't calculated. * marks an adsorbed species, (g) a gas and (s) a solid. Formulas show which atoms are joined, and no multiple bonds.", "caveat": "In rev-vdW-DF2's tests of this slab with Cl, CO and an adatom, a finer k-mesh than the energies' moved an energy of adsorption by up to 0.02 eV (0.9%), a wider cell (where the site was the same) by 0.010 eV (0.5%), and more held layers by 0.007 eV (0.4%), where the percentages are of those energies' mean size.", "series": ["Thermal ALD on Mo(321) with CH3OH, in which the metal's precursor changes", "Thermal ALD on Mo(321) from MoCl5, in which the co-reactant changes", "Thermal ALD from MoCl5 and CH3OH, in which the film or its face changes"], "conditions": "MoCl5 at 10 Pa for 2 s, then CH3OH at 100 Pa for 10 s, each followed by 5 s in vacuum.", "method": {"slab": "The slab was cut from the crystal at rev-vdW-DF2's lattice (a = 3.149 Å), and is 8.2 Å thick, with its lowest 45% of atoms held. It has narrow (110) terraces, between close-packed steps.", "dft": "Plane-wave PAW DFT in our DFT code. Each adsorbed fragment and each step was calculated alone on a slab about 11 to 14 Å wide. Learned potentials proposed poses and paths, and rev-vdW-DF2 gave the structures and the adsorbates' harmonic vibrations. r²SCAN+rVV10, optB88-vdW and RPBE are single points on those. optB88-vdW is close kin to rev-vdW-DF2, so their agreement shows little. RPBE has no dispersion, and can leave a molecule unbound on those structures, which acts as a false barrier to its landing, so its kinetics means little for bulky precursors.", "network": "The steps were listed by rule: the loss of each ligand, the scissions of small fragments, chosen transfers of H and of ligands, and the ways to volatile products. A step outside that list may be faster. A metal complex or silane that any of our cycles doses is taken only in the pose in which it lands, even where a step makes it on the face. Some have a form that is lower by 0.2 to about 2 eV, so such a step can be far too slow. No step here joins C* to C2*, which can matter. ", "rates": "Harmonic transition-state theory, on the adsorbates' own modes less a saddle's lowest, with those under 50 cm⁻¹ raised to that, and ideal gases with their full entropy. There's no tunnelling, and equivalent paths count once. Diffusion and a molecule's landing in its adsorbed state are assumed to have no barrier. An atom joins or leaves a solid, with no barrier, as a bare adatom. On a flat face a lone one usually lies well above the solid, so the last ligand may leave more easily at a real step or island. A metal atom can also do so with one of the face's O, as at a kink, and in a further run with one halogen. Either can give etching, which may or may not be real. Where DFT's layers of a compound film's own elements, or of Al or Zn, gather into islands, atoms also pass straight between those and the solids, which can speed etching as well as growth, though a step's values are a lone adatom's. Other atoms first have to leave theirs.", "simulation": "Our own mean-field rate equations, with 15 sites a nm² and nothing fitted to measurements, ran from the clean face for up to 100 cycles. Residues can go on building up for thousands, so even a growth that isn't marked as still changing may later fall, or stop. By-products never return, one with a metal, Si or B but no C or H leaves no faster than its vapour pressure in that functional allows (where it isn't also a reactant, and the calculated solids and 100 Pa of O2 can make it up; RPBE's is often many powers of ten above the others', and can give false etching), and the face keeps its structure. In a cycle, residues stay on top and block the face, and a solid that their chemical potentials favour is only noted. The precursor was also run by itself, on the steps that all its cycles on this face share, and once more with its metal's carbides, nitrides, oxides and phosphides free to grow and one atomic layer of the film within reach. Any carbon of its own can also become graphite, with no barrier, in a third such run, and in no other. In those three its own O, and its N except on a nitride, are crowded as its other fragments are. No other solid has a surface of its own, so the model can miss the growth of an oxide that ends a real window. The cycles ended sooner only where they repeated exactly, or were very slow to integrate. Any others are marked as still changing if their deposit varied by over 5% plus 0.005 atoms a nm² in the last 30, unless they swing. A swing's mean can depend on the time steps. Bare foreign adatoms that are under 1e-20 a site name no solid, unless the face also holds islands of them, or bare carbon chains.", "crowding": "A fragment's binding weakens as in DFT's layers of it, or of one with the same two or more atoms other than H, and steeply beyond the densest, which a small cell can make too sharp for a large ligand. Any other, and NH3, is raised by the layer's spreading pressure times its van der Waals footprint, and if it's volatile by at most its binding. Any attraction in DFT's layers is left out, unless single atoms gather into islands. A gas with a calculated vapour pressure counts as volatile above 1e-4 Pa, a sharp switch that can itself start or stop the growth. Only this cycle's own layers lend their curves, so another cycle on this face may crowd the same fragment differently. A molecule that may lie on top of the layer takes almost no room, so one that evaporates slowly can pile up past a layer. A metal complex's saddle is raised as its reactants are, and any other by the mean of its two sides. There are no hydrogen bonds between unlike species, so NH3 and H2O are hindered too much. In 5678 of our rev-vdW-DF2 calculations of a fragment or a saddle in a layer of another, made after this rule was chosen, the mean rise was 0.52 eV, and 0.80 eV by this rule, whose mean error was 0.50 eV (77% of the rises' mean size). 40% of those layers were of O, CO, Cl or F, and 75% on pure metals. A full layer can jam, since a step's products need their whole size in it, which can give a false lack of growth. Growth can be very sensitive to those sizes: making one residue 7% smaller cut one cycle's a hundredfold, and giving fragments that differ only in H their own sizes, in place of one, moved some onsets by over 200 K, in several functionals alike. The model also assumes that H crowds only H, that bare metal atoms crowd only each other, that a co-reactant's own O, N, halogen, Si, B, Al or Zn species crowd only each other (but for O beside a halide or oxide precursor), and that all the rest crowd each other. In DFT's layers those groups do crowd each other. The assumption stands in for a real layer's defects and for reactions on top of it, so the groups' amounts can add up to more than a real face holds. One further run has a single group."}, "checks_against_measurements": ["This model missed our pass mark against published processes (70% of each outcome right, and temperatures within 50 K, better than guessing their median and 75% in order). So did an earlier version, whose cases guided its changes. It ran at its own doses, on flat faces, and is fitted to no case, but wasn't built blind to any. Growth counted, self-limited or not, at any temperature that the paper tried, unless one foreign solid stayed favoured. The figures are rev-vdW-DF2's. Its new cases are too few for a pass. Of 6 processes that grew the metal, it grew it in 3, but all of those are just old cases with one more dose. In 6 that grew an oxide or a nitride, it grew no metal, but nothing else either. For 7 precursors, its temperatures of decomposition were a mean 219 K from the published ones (42% of the absolute temperature; +162 K with its sign), or 120 K (23%; +40 K) if their carbon can become graphite, against 85 K for guessing their median. Many of the published ones are only upper bounds, and one is disputed. On the old cases, which are no test of the changes, it grew the metal in 19 of the 24 that did (RPBE in 4, and rev-vdW-DF2 in 2 if every adsorbate crowds every other), and wrongly in 3 of the 11 that didn't. It was off by 78 K (16%; +58 K) in 18 lowest reported temperatures of growth, against 47 K for guessing, and by 267 K (50%; +255 K) in 8 of decomposition, or 126 K (24%; +37 K) with graphite, against 86 K. Temperatures outside 50 to 650 °C count as those ends, and without graphite 9 of the 15 precursors didn't decompose below 650 °C. Most of the processes that grew the metal burn the ligands of Ru, Rh or Ir, and none confirms the model's growth from a chloride, or of a silicide or an aluminide.", "Against the tabulated enthalpies of 26 whole reactions of 12 precursors (halides, carbonyls and RuO₄), for each molecule of precursor, the mean absolute error was 1.57 eV (47% of the mean size) in rev-vdW-DF2, 1.59 (47%) in r²SCAN+rVV10, 1.94 (57%) in optB88-vdW and 1.76 (52%) in RPBE. Every one was too far uphill in every method, so the methods' spread doesn't show this error. VASP repeated three of them in all but RPBE, and was a further 0.05 to 0.36 eV uphill (2% to 13% of the error). In rev-vdW-DF2, 93 differences between them of over 0.3 eV (5.1 on average) were 15% off, and 95% had the right sign. So rev-vdW-DF2 missed our pass mark (0.5 eV and 15%). For 3 that burn two precursors' ligands, the mean absolute error was 5.53 eV (8.9% of the mean size) in rev-vdW-DF2, 4.46 (7.1%) in r²SCAN+rVV10, 5.67 (9.1%) in optB88-vdW and 4.88 (7.8%) in RPBE. So rev-vdW-DF2 missed our pass mark (the same).", "Against 15 barriers of small molecules on Ru, Rh, Ir and NiAl, derived from measurements (three are those of functionals that match molecular beams, one of them RPBE), the mean absolute error was 0.41 eV (46% of the mean size) in rev-vdW-DF2, 0.50 (55%) in r²SCAN+rVV10, 0.35 (39%) in optB88-vdW and 0.16 (18%) in RPBE. On average rev-vdW-DF2 put the 7 from the gas 0.56 eV (77%) too low, the 5 splittings on the surface 0.29 eV (31%) too low and the 3 recombinations 0.28 eV (22%) too high. In rev-vdW-DF2, 29 differences between them of over 0.2 eV (0.87 on average) were 58% off, and 86% had the right sign. So rev-vdW-DF2 missed our pass mark (0.2 eV and 25%, with differences under 50% off and 85% right in sign). RPBE met it. Trends between faces are barely tested. No measured case had a halogen, a precursor or a large ligand, or was on Mo or a silicide.", "Against 9 binding energies of H, O and small molecules on Ru, Rh and Ir, derived from measurements, the mean absolute error was 0.33 eV (29% of the mean size) in rev-vdW-DF2, 0.49 (43%) in r²SCAN+rVV10, 0.33 (29%) in optB88-vdW and 0.29 (25%) in RPBE. In rev-vdW-DF2, all of them were too strong. RPBE's error is mostly that of NH₃ and two alkanes, which it binds too weakly or not at all. In rev-vdW-DF2, 7 differences between them of over 0.2 eV (0.61 on average) were 25% off, and 100% had the right sign. So rev-vdW-DF2 missed our pass mark (0.2 eV and 25%, with differences under 50% off and 85% right in sign). Trends between faces are barely tested. No measured case had a halogen, a precursor or a large ligand, or was on Mo or a compound."], "this_network": {"fragments": 50, "steps": {"with a saddle": 68, "with no saddle on their lowest proposed path": 8, "with an estimated top": 3, "dropped, since a fragment of theirs falls apart by itself": 2, "left out for want of a value": 1}, "layers": 11, "left_out": ["CH3OH* + Cl* → CH3O* + HCl*"]}, "how_steps_are_given": "Each functional's list is the reaction energy and the barrier (electronic, in eV), and log10 of the rate constant per second at 200, 300 and 400 °C. All are for the bare face, and count from reactants that lie apart, so crowding changes them. A rate is the constant times each reactant's coverage, and a landing's is for one site at its dose's pressure. The bonds and the prefactor are rev-vdW-DF2's, and the prefactor goes with the electronic barrier at 300 °C. The lists of fastest steps rank only scissions, chosen transfers and desorption, and not additions or most other reverse steps, which may be faster.", "cycle": {"simulation": "rev-vdW-DF2's at 400 °C", "outcome": "no growth of Mo, with solid C favoured", "route": "A closed route for one unit of film, which doesn't run at any useful rate. It's pieced together from the commonest steps in any of that simulation's cycles, with a preference for taking up a co-reactant and for ordinary by-products.", "net": {"reaction": "MoCl5(g) + 5/4 CH3OH(g) → Mo(s) + 5/4 CO(g) + 5 HCl(g)", "electronic energy, and free energy at 200, 300 and 400 °C with each gas at 1 bar, in eV": {"rev-vdW-DF2": [2.64, -0.39, -0.91, -1.44], "r²SCAN+rVV10": [3.01, -0.02, -0.54, -1.06], "optB88-vdW": [2.88, -0.16, -0.68, -1.2], "RPBE": [2.28, -0.76, -1.28, -1.8]}, "agreement": "The functionals agree on the sign at 300 °C, where they differ by up to 0.74 eV, or 87% of its mean size.", "by_other_methods": {"about": "Enthalpy at 298 K, partly from measurement. The gases and the solid's free atoms are in each method, in Gaussians, with rev-vdW-DF2's vibrations. The atoms condense by their elements' measured enthalpies of sublimation (CRC Handbook, 2000), and a compound forms from its elements in rev-vdW-DF2. It has no spin–orbit coupling, whose lowering of a heavy atom would put deposition further downhill. No rate or simulation uses it. Against the tabulated enthalpies of 12 reductions of gaseous halides and oxides by H₂, the mean absolute error was 0.46 eV (20% of the mean size) in ωB97M-V, 0.55 (23%) in ωB97M(2) and 0.35 (15%) in CCSD(T). So ωB97M-V missed our pass mark (0.5 eV and 15%). On the 26 reactions by which the slabs' methods were checked, the mean absolute error was 0.72 eV (21% of the mean size) in ωB97M-V, 0.85 (25%) in ωB97M(2) and 0.32 (9.4%) in CCSD(T). On the 3 that burn ligands, the mean absolute error was 1.68 eV (2.7% of the mean size) in ωB97M-V, 1.68 (2.7%) in ωB97M(2) and 0.32 (2.1%) in CCSD(T) (on the 1 that gave a value). No scored case had Rh or Ir.", "enthalpy_at_25_°C_eV": {"CCSD(T)": 0.17, "ωB97M-V": 0.17, "ωB97M(2)": 0.57}}}, "doses": [{"dose": "MoCl5", "sum": "MoCl5(g) → Mo(s) + 5 Cl*", "steps": [{"step": "MoCl5(g) → MoCl5*", "rev-vdW-DF2": [-7.03, 0.0, 3.7, 3.6, 3.6], "r²SCAN+rVV10": [-7.63, 0.0, 3.7, 3.6, 3.6], "optB88-vdW": [-6.9, 0.0, 3.7, 3.6, 3.6], "RPBE": [-4.84, 0.0, 3.7, 3.6, 3.6]}, {"step": "MoCl5* → MoCl2* + 3 Cl*, with no saddle by assumption", "note": "Many starts of MoCl5* fell apart as they relaxed on the learned potential PET-MAD, so the simulation lets it split and rejoin with no saddle, beside any path that has one. DFT didn't test that.", "reaction_energy_eV": {"rev-vdW-DF2": -3.47, "r²SCAN+rVV10": -3.67, "optB88-vdW": -3.5, "RPBE": -3.93}}, {"step": "MoCl2* → MoCl* + Cl*", "rev-vdW-DF2": [-0.35, 0.17, 11.2, 11.5, 11.7], "r²SCAN+rVV10": [-0.43, 0.12, 11.7, 11.9, 12.1], "optB88-vdW": [-0.35, 0.17, 11.2, 11.5, 11.7], "RPBE": [-0.48, 0.14, 11.5, 11.7, 11.9], "bonds_at_the_saddle": "Mo–Cl 2.72 Å", "log10_prefactor": 13.0}, {"step": "MoCl* → Mo* + Cl*", "rev-vdW-DF2": [-0.07, 0.25, 10.2, 10.7, 11.0], "r²SCAN+rVV10": [-0.05, 0.3, 9.7, 10.2, 10.6], "optB88-vdW": [-0.1, 0.22, 10.5, 10.9, 11.2], "RPBE": [-0.13, 0.24, 10.3, 10.8, 11.1], "bonds_at_the_saddle": "Mo–Cl 2.88 Å", "log10_prefactor": 12.9}, {"step": "Mo* → Mo(s)", "reaction_energy_eV": {"rev-vdW-DF2": -0.52, "r²SCAN+rVV10": -0.58, "optB88-vdW": -0.5, "RPBE": -0.5}}]}, {"dose": "CH3OH", "sum": "5/4 CH3OH(g) + 5 Cl* → 5/4 CO(g) + 5 HCl(g)", "steps": [{"step": "CH3OH(g) → CH3OH*", "times": "5/4", "rev-vdW-DF2": [-1.04, 0.0, 5.2, 5.1, 5.1], "r²SCAN+rVV10": [-1.2, 0.0, 5.2, 5.1, 5.1], "optB88-vdW": [-1.05, 0.0, 5.2, 5.1, 5.1], "RPBE": [-0.45, 0.0, 5.2, 5.1, 5.1]}, {"step": "CH3OH* → CH3O* + H*", "times": "5/4", "rev-vdW-DF2": [-1.73, 0.3, 11.7, 11.9, 12.1], "r²SCAN+rVV10": [-1.87, 0.37, 11.0, 11.3, 11.6], "optB88-vdW": [-1.78, 0.32, 11.5, 11.8, 12.0], "RPBE": [-1.7, 0.43, 10.3, 10.8, 11.2], "bonds_at_the_saddle": "O–H 1.30 Å", "log10_prefactor": 14.6}, {"step": "CH3O* → HCHO* + H*", "times": "5/4", "rev-vdW-DF2": [-0.13, 0.72, 6.2, 7.3, 8.0], "r²SCAN+rVV10": [-0.24, 0.7, 6.4, 7.4, 8.2], "optB88-vdW": [-0.03, 0.8, 5.3, 6.6, 7.4], "RPBE": [0.1, 0.79, 5.4, 6.6, 7.5], "bonds_at_the_saddle": "C–H 1.57 Å", "log10_prefactor": 13.6}, {"step": "HCHO* → HCO* + H*", "times": "5/4", "rev-vdW-DF2": [-0.39, 0.49, 9.1, 9.8, 10.4], "r²SCAN+rVV10": [-0.45, 0.53, 8.7, 9.5, 10.1], "optB88-vdW": [-0.4, 0.52, 8.8, 9.6, 10.1], "RPBE": [-0.41, 0.51, 8.9, 9.7, 10.2], "bonds_at_the_saddle": "C–H 1.65 Å", "log10_prefactor": 14.2}, {"step": "HCO* → CO* + H*", "times": "5/4", "rev-vdW-DF2": [-0.43, 0.56, 9.0, 9.8, 10.4], "r²SCAN+rVV10": [-0.46, 0.59, 8.7, 9.6, 10.2], "optB88-vdW": [-0.4, 0.64, 8.2, 9.1, 9.8], "RPBE": [-0.45, 0.64, 8.1, 9.1, 9.8], "bonds_at_the_saddle": "C–H 1.51 Å", "log10_prefactor": 14.8}, {"step": "CO* → CO(g)", "times": "5/4", "rev-vdW-DF2": [2.23, 2.23, -7.3, -3.2, -0.4], "r²SCAN+rVV10": [2.42, 2.42, -9.3, -4.9, -1.8], "optB88-vdW": [2.12, 2.12, -6.1, -2.3, 0.4], "RPBE": [1.59, 1.59, -0.5, 2.4, 4.4], "log10_prefactor": 16.4}, {"step": "Cl* + H* → HCl*", "times": "5", "note": "Its lowest proposed path had no saddle. Any further barrier is the height of a pose on that path over the lowest one.", "rev-vdW-DF2": [2.77, 2.77, -16.2, -11.0, -7.3], "r²SCAN+rVV10": [3.0, 3.0, -18.4, -12.8, -8.8], "optB88-vdW": [2.81, 2.81, -16.6, -11.3, -7.6], "RPBE": [2.79, 2.79, -16.3, -11.0, -7.3], "log10_prefactor": 13.4}, {"step": "HCl* → HCl(g)", "times": "5", "rev-vdW-DF2": [0.41, 0.41, 10.5, 11.2, 11.6], "r²SCAN+rVV10": [0.52, 0.52, 9.4, 10.2, 10.8], "optB88-vdW": [0.41, 0.41, 10.5, 11.2, 11.6], "RPBE": [-0.03, 0.0, 13.0, 13.1, 13.1], "log10_prefactor": 14.8}]}]}, "competing_reactions": {"fastest_steps_of_each_reactant_and_ligand": {"MoCl5*": [{"step": "MoCl5* → MoCl2* + 3 Cl*, with no saddle by assumption", "values": "as above"}, {"step": "MoCl5* → MoCl4* + Cl*", "note": "In DFT further bonds parted beyond its top.", "rev-vdW-DF2": [-1.16, 0.0, 12.3, 12.3, 12.3], "r²SCAN+rVV10": [-1.27, 0.0, 12.5, 12.5, 12.4], "optB88-vdW": [-1.25, 0.0, 12.3, 12.3, 12.3], "RPBE": [-1.3, 0.0, 12.4, 12.4, 12.4], "bonds_at_the_saddle": "Mo–Cl 2.58 Å", "log10_prefactor": 12.3}, {"step": "MoCl5* → MoCl5(g)", "rev-vdW-DF2": [7.03, 7.03, -55.7, -42.9, -33.9], "r²SCAN+rVV10": [7.63, 7.63, -62.2, -48.2, -38.4], "optB88-vdW": [6.9, 6.9, -54.4, -41.8, -32.9], "RPBE": [4.84, 4.84, -32.4, -23.6, -17.5], "log10_prefactor": 18.9}], "CH3OH*": [{"step": "CH3OH* → CH3O* + H*", "values": "as above"}, {"step": "CH3OH* → CH3* + OH*", "rev-vdW-DF2": [-2.3, 0.79, 6.3, 7.7, 8.6], "r²SCAN+rVV10": [-2.55, 0.77, 6.6, 7.8, 8.8], "optB88-vdW": [-2.31, 0.72, 7.0, 8.2, 9.1], "RPBE": [-2.26, 0.74, 6.8, 8.1, 9.0], "bonds_at_the_saddle": "C–O 2.04 Å", "log10_prefactor": 14.6}, {"step": "CH3OH* → CH2OH* + H*", "rev-vdW-DF2": [-0.6, 0.67, 6.7, 7.6, 8.3], "r²SCAN+rVV10": [-0.74, 0.69, 6.4, 7.4, 8.1], "optB88-vdW": [-0.57, 0.75, 5.8, 6.9, 7.7], "RPBE": [-0.54, 0.83, 4.9, 6.1, 7.0], "bonds_at_the_saddle": "C–H 1.49 Å", "log10_prefactor": 13.5}, {"step": "CH3OH* → CH3OH(g)", "rev-vdW-DF2": [1.04, 1.04, 5.8, 7.6, 8.8], "r²SCAN+rVV10": [1.2, 1.2, 4.1, 6.2, 7.6], "optB88-vdW": [1.05, 1.05, 5.7, 7.5, 8.7], "RPBE": [0.45, 0.45, 12.0, 12.7, 13.1], "log10_prefactor": 16.7}]}, "the_precursor_alone": {"about": "One dose and purge of the precursor on the clean face at 400 °C, in rev-vdW-DF2's simulation.", "gases_given_off_less_taken_up_per_nm2": {"MoCl5(g)": -400, "MoCl4(g)": 400, "Cl2(g)": 200, "Cl(g)": 0.008}, "left_on_each_nm2": {"Cl*": 11}, "doubt": "For its gases to leave at 400 °C, the model's crowding has to weaken their binding: MoCl4's by at least 3.4 eV and Cl2's by at least 4.3 eV. On a real face they may stay, or react in another way.", "one_of_its_routes": "MoCl5(g) → MoCl4(g) + 1/2 Cl2(g)", "steps": [{"step": "MoCl5(g) → MoCl5*", "values": "as above"}, {"step": "MoCl5* → MoCl4* + Cl*", "values": "as above"}, {"step": "MoCl4* → MoCl4(g)", "rev-vdW-DF2": [5.97, 5.97, -44.8, -33.9, -26.3], "r²SCAN+rVV10": [6.21, 6.21, -47.5, -36.1, -28.2], "optB88-vdW": [5.9, 5.9, -44.1, -33.3, -25.8], "RPBE": [3.86, 3.86, -22.4, -15.4, -10.5], "log10_prefactor": 18.5}, {"step": "2 Cl* → Cl2(g)", "times": "1/2", "note": "No minimum was found for Cl2*, whose pieces stand for it.", "rev-vdW-DF2": [6.57, 6.57, -53.7, -41.7, -33.2], "r²SCAN+rVV10": [7.18, 7.18, -60.2, -47.0, -37.8], "optB88-vdW": [6.62, 6.62, -54.3, -42.1, -33.6], "RPBE": [5.96, 5.96, -47.2, -36.3, -28.6], "log10_prefactor": 16.1}]}, "by_thermodynamics": {"about": "Each reactant's most favourable overall reaction by itself or with the film, whatever its rate, among the calculated solids and this network's gases, by rev-vdW-DF2's free energy at 300 °C.", "MoCl5": {"reaction": "3/2 Mo(s) + MoCl5(g) → 5/2 MoCl2(s)", "electronic energy, and free energy at 200, 300 and 400 °C with each gas at 1 bar, in eV": {"rev-vdW-DF2": [-3.11, -1.89, -1.65, -1.41], "r²SCAN+rVV10": [-3.41, -2.19, -1.95, -1.71], "optB88-vdW": [-3.35, -2.12, -1.88, -1.64], "RPBE": [-1.74, -0.52, -0.28, -0.04]}, "agreement": "The functionals agree on the sign at 300 °C, where they differ by up to 1.67 eV, or 116% of its mean size."}, "CH3OH": {"reaction": "5/2 Mo(s) + CH3OH(g) → Mo2C(s) + 1/2 MoO2(s) + 2 H2(g)", "electronic energy, and free energy at 200, 300 and 400 °C with each gas at 1 bar, in eV": {"rev-vdW-DF2": [-1.41, -2.13, -2.19, -2.26], "r²SCAN+rVV10": [-1.32, -2.03, -2.09, -2.16], "optB88-vdW": [-1.53, -2.25, -2.31, -2.38], "RPBE": [-0.63, -1.35, -1.41, -1.48]}, "agreement": "The functionals agree on the sign at 300 °C, where they differ by up to 0.90 eV, or 45% of its mean size."}}, "decomposition_in_the_gas": {"method": "Single points in Gaussian bases in our DFT code, on PBE0-D3(BJ) structures, for the single steps that a search with the learned potential OrbMol-v2 found likeliest. Saddles have transition-state theory's rates, and bonds that break without one a ceiling, from rejoining at every collision. The rates are for 10 Pa of the vapour in 100 Pa of N2, and are forward ones alone, so less is lost where the products rejoin. Surfaces, chains and routes of several steps aren't counted, and can be far faster. Against 5 measured rates of silanes' and aluminium alkyls' eliminations at high pressure, the rates were off by a mean factor of 18.1 in ωB97M-V, 19.8 in PBE0-D3(BJ) and 86.0 in r²SCAN-D4. As free-energy barriers, in ωB97M-V, 8 differences between them of over 0.2 eV (0.68 on average) were 29% off, and 100% had the right sign. So ωB97M-V missed our pass mark (tenfold, with differences under 50% off and 85% right in sign). No transition metal's rate was checked, nor the slowing at low pressure. These rates aren't in the simulation.", "MoCl5": {"fastest_at_400_°C": "MoCl5 → MoCl4 + Cl", "log10 of a ceiling on the calculated channels' forward rate per second at 200, 300 and 400 °C": {"ωB97M-V": [-2.2, 0.4, 2.0], "PBE0-D3(BJ)": [-3.7, -0.8, 1.1], "r²SCAN-D4": [-5.9, -2.4, -0.1], "ωB97M(2)": [-4.0, -1.0, 0.9], "CCSD(T)": [-3.0, -0.3, 1.5]}}, "CH3OH": {"fastest_at_400_°C": "CH3OH → CH3 + OH", "log10 of a ceiling on the calculated channels' forward rate per second at 200, 300 and 400 °C": {"ωB97M-V": [-27.2, -20.1, -15.0], "PBE0-D3(BJ)": [-26.3, -19.3, -14.4], "r²SCAN-D4": [-24.5, -17.9, -13.2], "ωB97M(2)": [-27.5, -20.3, -15.2], "CCSD(T)": [-26.8, -19.7, -14.8]}}}}, "simulated_growth": {"about": "Simulated every 25 °C. Growth is the metal's atoms a nm² in the last cycle, and counts from 0.15. It's unlimited, as in chemical vapour deposition, if it's over 30 or if a dose of the precursor by itself still deposits over a quarter as much after 200 to 1,900 s of it, on the shared steps, which lack any traps or routes that this cycle's add. That deposit may then still be changing, by tenfold or more. What one reactant deposits otherwise is named at about that share, and etching is a net loss of the metal. Such rates assume an endless supply of gas. Self-limited growth needn't be saturated, since the cycle may clear the residues that stop a reactant by itself. A window is where growth is self-limited, the metal's share of the deposit is within 9 at.% of the film's, the precursor doesn't go on depositing with its residues, and no foreign solid is named. One is named only if it's favoured at the end of every dose (in unlimited growth, of the precursor's), among the elements and the incomplete set of compounds, nearly all binary, that were calculated. The face also has to hold over one atom a nm² of each of its foreign elements, even if only in whole ligands, so a solid may be favoured within a window too. Of several, the one that gains most for each of its atoms is named, though another may be more stable. All four functionals put every checked deposition from a halide, a carbonyl or RuO4 too far uphill, by about half of its enthalpy's mean size, so a lack of growth, or etching, may be false even where they agree.", "doubt": "In the model all sites are alike, and each fragment and top has the best place that was found, so on this face every site can act as the step's edge, and the terraces have no paths of their own. Up to 400 °C the film is etched as MoCl4 in only some functionals (400 °C in optB88-vdW; 250 to 400 °C in RPBE), so that may be their error.", "rev-vdW-DF2": {"outcomes": {"50 to 375 °C": "no growth of Mo, with solid MoCl2 favoured", "400 °C": "no growth of Mo, with solid C favoured", "425 to 550 °C": "etching, with solid C favoured", "575 to 650 °C": "etching, with solid MoC favoured"}, "°C": [100, 150, 200, 250, 300, 350, 400], "Mo in a cycle": [0, 0, 0, 0, 0, 0, -0.097], "Mo from the precursor alone": [0, 0, 0, 0, 0, 0, -0.026], "still_changing_in_the_last_cycle": "500 to 550 °C", "at_400_°C_where_the_cycles_give_no_growth": {"left_on_each_nm2": {"Cl*": 9.5, "C*": 0.62, "C2*": 0.35}}}, "r²SCAN+rVV10": {"outcomes": {"50 to 450 °C": "no growth of Mo, with solid MoCl2 favoured", "475 to 575 °C": "etching, with solid C favoured", "600 to 625 °C": "etching, with solid MoC favoured", "650 °C": "no growth of Mo, with solid MoC favoured"}, "°C": [100, 150, 200, 250, 300, 350, 400], "Mo in a cycle": [0, 0, 0, 0, 0, 0, 0], "Mo from the precursor alone": [0, 0, 0, 0, 0, 0, 0], "still_changing_in_the_last_cycle": "475 and 625 to 650 °C", "at_400_°C_where_the_cycles_give_no_growth": {"left_on_each_nm2": {"Cl*": 11}}}, "optB88-vdW": {"outcomes": {"50 to 375 °C": "no growth of Mo, with solid MoCl2 favoured", "400 to 625 °C": "etching, with solid C favoured", "650 °C": "etching, with solid MoC favoured"}, "°C": [100, 150, 200, 250, 300, 350, 400], "Mo in a cycle": [0, 0, 0, 0, 0, -0.034, -0.18], "Mo from the precursor alone": [0, 0, 0, 0, 0, 0, -0.068], "still_changing_in_the_last_cycle": "625 to 650 °C", "at_375_°C_where_the_cycles_give_no_growth": {"left_on_each_nm2": {"Cl*": 10, "C*": 0.22, "C2*": 0.16}}}, "RPBE": {"outcomes": {"50 to 225 °C": "no growth of Mo, with solid MoCl2 favoured", "250 to 550 °C": "etching", "575 to 650 °C": "etching, with solid Mo2C favoured"}, "°C": [100, 150, 200, 250, 300, 350, 400], "Mo in a cycle": [0, 0, 0, -0.92, -0.95, -32000, -31000], "Mo from the precursor alone": [0, 0, 0, -0.089, -0.95, -32000, -31000], "at_225_°C_where_the_cycles_give_no_growth": {"left_on_each_nm2": {"Cl*": 11}}}, "rev-vdW-DF2, if every adsorbate crowds every other": {"50 to 350 °C": "no growth of Mo, with solid MoCl2 favoured", "375 to 550 °C": "no growth of Mo", "575 to 650 °C": "etching"}, "rev-vdW-DF2, if a metal atom can join or leave the film with one halogen, as at a kink": {"50 to 325 °C": "no growth of Mo, with solid MoCl2 favoured", "350 °C": "no growth of Mo", "375 to 550 °C": "etching, with solid C favoured", "575 to 650 °C": "etching, with solid MoC favoured"}}, "one_simulated_cycle": {"about": "Cycle 100 of rev-vdW-DF2's simulation at 400 °C, on each nm². Only the largest amounts are given.", "doses": [{"dose": "MoCl5", "gases_given_off_less_taken_up": {"MoCl5(g)": -380, "MoCl4(g)": 380, "Cl2(g)": 190, "Cl(g)": 0.0079}, "left_after_its_purge": {"Cl*": 9.9, "C2*": 0.61, "C*": 0.097}}, {"dose": "CH3OH", "gases_given_off_less_taken_up": {"H2(g)": 0.52, "CH3OH(g)": -0.48, "HCHO(g)": 0.45, "MoCl4(g)": 0.092, "CO(g)": 0.034, "Cl2(g)": 0.0053}, "left_after_its_purge": {"Cl*": 9.5, "C*": 0.62, "C2*": 0.35}}]}, "simulated_window_up_to_400_°C": {"rev-vdW-DF2": "none", "r²SCAN+rVV10": "none", "optB88-vdW": "none", "RPBE": "none", "agreement": "No functional has one.", "rev-vdW-DF2, if every adsorbate crowds every other": "none", "rev-vdW-DF2, if the steps whose tops weren't found have no barrier": "none", "rev-vdW-DF2, if a metal atom can join or leave the film with one halogen, as at a kink": "none"}}